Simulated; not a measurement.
{"film": "amorphous In–Ga oxide (In:Ga = 2:1)", "defect": "one added O", "series": "Added O atoms in amorphous In–Ga oxide (In:Ga = 2:1), from site to site", "method": "Plane-wave PAW DFT in our DFT code, at the one k-point (¼, ¼, ¼) and at the film's own fixed lattice. r²SCAN found the structures, with the middle of a smooth cutoff at 330 eV in the searches and then at 540 eV. HSE06, DD-PBE0 and HISS are single points at those structures, at 510 eV. DD-PBE0 has 1/ε∞ = 0.259 of exact exchange, by the film's calculated ε∞, and HISS is a double range-separated hybrid. An even number of electrons was relaxed without spin, and then tested for a lower magnetic state in r²SCAN, but in the hybrids only at a peroxide's saddles with a narrow gap. \"HSE06, relaxed\" is no single point, but has each structure converged again in HSE06. At each charge DFT relaxed starting structures about the site. Where a first round of those gave a form of the wanted sort, with an even number of electrons, a learned potential proposed more. The lowest form of that sort was taken, which needn't be the lowest in the cell. Where hops were searched, it then settled, step by step, into any lower minimum that it reaches with its charge kept, either over less than 0.2 eV or, if that minimum is no hop away, by a way no higher than its lowest hop. The film wasn't annealed about it. At −2 the added O is an oxide ion like the rest, and is taken to be the one that is left over when all O are matched to the perfect film's sites by the least movement. At 0 two O are bonded, as a peroxide. The first starts lay within about 3.5 Å of the chosen O, and were followed wherever they relaxed to. The charge −1, which has one hole within 4.2 Å of the added O, was searched from their forms. A single hole counts as trapped if two atoms have at least 0.45 of its spin in r²SCAN, by Hirshfeld's moments. r²SCAN tends to spread a hole, and to distort the film too little about it. It may find none where a hybrid would, and the hybrids' single points may bind one too weakly. That, or a missed form, would make the correlation energy U too low. So a hole was also relaxed in HSE06 directly, with the metals pushed back from one O near the defect, and the spin set there. It began from r²SCAN's lowest minimum, or from the form with no hole, and r²SCAN's starts may include its result. In \"HSE06, relaxed\", levels and comparisons between sites take the lower of the two forms, unless that hole went over 4.2 Å away. Where it's over 0.1 eV the lower, those comparisons leave out the other methods' values that involve this charge, as a film's means always do. They leave out those values in every method where HSE06's hole didn't stay at the defect, and r²SCAN's lies over 0.2 eV above one that spread or went elsewhere. A formation energy has the Fermi level at the same method's conduction edge, counts O from ½O₂ at rest, and has Kumagai and Oba's correction for a charge's images. A level (q/q′) is the Fermi level at which those charges' lowest forms tie. Unless they say otherwise, levels are counted from the same method's conduction edge in the perfect cell, with its atoms at rest, so a positive one is in the band. The valence edge is that cell's highest filled level, and a level under it means that the holes would rather be in the band. Two charges' forms may lie at different places, and what is calculated from both then includes the energy of that move. The edges are from a 2×2×2 mesh through Γ. Electrons that spread over more than a quarter of the atoms are the band's, and give no value. Atoms' charges and spins, lengths and harmonic wavenumbers are r²SCAN's, the last with all but the defect's own atoms held. A free energy adds the ideal gases, those atoms' modes and an O₂'s spin states, less the chosen O's three modes for each O of the film that those atoms include or replace, and no other change in the film's vibrations or edges. To see whether the glass itself had relaxed, each of r²SCAN's forms was undone and relaxed, which can miss a gain. A form one hop away wasn't, and may include one. It's the end of a hop that was recorded, and others may end lower. In, Ga and Zn count as bonded to O, F or N within 2.65, 2.35 and 2.5 Å, and to Cl within 0.35 more. Two anions are bonded within 2.1 Å, or 2.3 with Cl. A metal's count of O leaves out an added O₂. Its bond to O is broken or made if it passes that length by 0.15 Å on both sides. Coordinates are in Å from the middle of the defect's anions, or from the O that has most of a lone hole, as are a form's distances to the chosen site and to other forms. The film's change leaves out any atom that is added or taken out, with its bonds.", "film's_making": "The film is modelled by 8 cubic, periodic and stoichiometric cells of 180 atoms, with no surface and no hydrogen of their own. A learned potential cooled each from a melt, at 10 K/ps from 1,900 to 700 K, at no pressure. r²SCAN relaxed the cells to zero pressure, though a cube keeps a shear stress of about 1 GPa, and aged them: it put a vacancy (neutral, and +2) or a proton at each O, or a hydride beside each metal atom, relaxed, undid that and relaxed again, and kept any form that was over 0.04 eV lower with no O–O or metal–metal bond. A wider search can still find lower ones. A sputtered or ALD film isn't made so, and its structure may differ.", "known_errors": "At 30 sites of ten such defects in three compositions, r²SCAN's search was repeated with up to twice the starts and other random shakes. Of their 55 forms, 51 kept their energy within 0.05 eV. The other four differed by 0.3 to 0.5 eV (20 to 35% of r²SCAN's mean gap), two each way, so a search can miss a lower form. In cells four times as large, relaxed again in r²SCAN at the lower cutoff and with no new search, 55 formation energies moved by 0.13 eV, and 39 levels by 0.12 (root mean squares; both about 9% of that gap). Those of charged added O, of two holes and of two trapped electrons moved by up to 0.5. At the same structures, 16 r²SCAN levels differed in VASP by 0.04 eV, and 47 formation energies by 0.08 (root mean squares; 3 and 6% of that gap). From each method's conduction edge, 27 two-electron levels of added O, and of N, F or Cl in an O's place, lay on average 0.60 eV higher in r²SCAN than in the RPA with G₀W₀'s edge, and 0.42 higher in HSE06 (20 and 14% of G₀W₀'s gap). DD-PBE0's and HISS's differed from the RPA's by 2 and 4% of it (root mean squares).", "lab_check": "No energy or level of this defect in an amorphous film was compared with a measurement, so those and their trends with composition are unchecked. We found no sound measured energy of a peroxide of In, Ga or Zn. In crystals, the enthalpies of making Li₂O₂, SrO₂ and BaO₂ from their metals' oxides and O₂ were compared with measured ones, at 298 K and with r²SCAN's harmonic modes. HSE06's were too high by 0.29 eV for each added O (a root mean square; 49% of their size), which misses our bar of 0.2 eV, DD-PBE0's by 49%, HISS's by 41% and r²SCAN's by 27%. HSE06's changes between metals were off by 17% of the measured changes, within our bar of 50%. HSE06's gap of amorphous InGaZnO₄ is 21% under measured ones, and DD-PBE0's and HISS's are 8 to 9% over.", "cell": {"atoms": "In48 Ga24 O108", "side_Å": 13.19, "film's_density_g/cm³": 6.44}, "site": "cell 4, site 80, an O that was chosen at random, apart from its cell's others", "cell's_gap_eV": {"r²SCAN": 1.5, "HSE06": 2.51, "DD-PBE0": 3.29, "HISS": 3.47, "HSE06, relaxed": 2.59}, "calculated_static_permittivity_in_the_correction": 14.8, "charges": [{"charge": "0", "starting_structures": "45", "it_is": "a peroxide ion", "bonds": ["O–O at 1.460 Å"], "its_anions": [{"atom": "O", "its_metals_(and_how_many_O_each_has)": "In at 2.10 Å (5 O), In at 2.12 Å (5 O)", "Bader_charge_e": -0.72}, {"atom": "O", "its_metals_(and_how_many_O_each_has)": "In at 2.27 Å (6 O), In at 2.33 Å (6 O)", "Bader_charge_e": -0.68}], "from_the_chosen_site_Å": 2.95, "film's_change": {"furthest_move": "O by 0.69 Å", "move_over_0.5_Å": "1 O", "bonds_broken": "1 In–O"}, "atoms_within_3.5_Å_xyz": "O 0.65 0.32 0.08; O -0.65 -0.32 -0.08; In 2.24 -1.07 0.22; In 0.74 1.79 1.58; In -0.20 -1.54 -2.02; In -1.10 -1.19 1.97; O 0.67 -2.35 1.35; O 0.79 0.22 -2.68; Ga -2.52 1.28 0.27; O -1.35 2.42 1.32; O -2.82 -0.29 1.24; O 1.74 -2.23 -1.35; O -0.37 0.61 3.05; O -2.40 1.44 -1.55; O 3.11 0.67 -0.74; O -1.13 -3.12 -1.01; O 2.56 1.01 2.13", "its_own_atoms'_wavenumbers_cm⁻¹": [940, 545, 368, 331, 302, 232], "highest_filled_Kohn–Sham_level,_where_it's_over_the_valence_edge_and_lies_at_the_defect,_from_the_conduction_edge_eV": {"r²SCAN": -1.25, "HSE06": -2.34, "DD-PBE0": -3.12, "HSE06, relaxed": -2.35}, "formation_energy_eV": {"r²SCAN": 1.04, "HSE06": 1.22, "DD-PBE0": 1.21, "HISS": 1.17, "HSE06, relaxed": 1.22}, "to_add_for_a_free_energy_eV": {"against": "0.2 bar of O₂"}}, {"charge": "−1", "starting_structures": "8, of which 2 trapped their charge on other atoms", "its_anions": [{"atom": "O", "its_metals_(and_how_many_O_each_has)": "Ga at 1.98 Å (5 O), Ga at 2.07 Å (5 O), In at 2.44 Å (6 O)", "Bader_charge_e": -0.99, "spin": 0.56}], "atoms_with_at_least_0.1_of_the_hole's_spin": [{"atom": "O", "its_metals_(and_how_many_O_each_has)": "Ga at 1.98 Å (5 O), Ga at 2.07 Å (5 O), In at 2.44 Å (6 O)", "Bader_charge_e": -0.99, "spin": 0.56, "is_the_defect's_own_atom": true}, {"atom": "O", "its_metals_(and_how_many_O_each_has)": "Ga at 1.89 Å (5 O), In at 2.25 Å (6 O), In at 2.42 Å (6 O), In at 2.42 Å (6 O)", "Bader_charge_e": -1.14, "spin": 0.33, "from_the_first_Å": 2.31, "is_the_defect's_own_atom": false}], "from_the_chosen_site_Å": 4.93, "film's_change": {"furthest_move": "Ga by 0.58 Å", "move_over_0.5_Å": "1 Ga and 1 O", "bonds_broken": "1 In–O and 1 Ga–O", "bonds_made": "2 In–O"}, "atoms_within_3.5_Å_xyz": "O 0.00 0.00 0.00; Ga -0.49 -1.29 1.42; Ga 1.43 0.95 1.14; O 2.07 0.79 -0.63; In 0.98 -0.39 -2.20; O 1.06 -0.44 2.44; O -2.09 -1.80 0.34; O -2.58 0.96 -0.65; O 0.15 2.11 1.92; O -1.60 -0.19 2.44; O -0.79 -1.69 -2.25; In -1.56 2.50 0.64; O 0.39 -2.89 1.08; O 1.88 -2.05 -1.44; O 0.09 1.38 -2.82; In -0.37 -3.13 -0.84; In -2.44 -0.25 -2.39", "formation_energy_eV": {"r²SCAN": 0.68, "HSE06": 0.94, "DD-PBE0": 0.59, "HISS": 0.51, "HSE06, relaxed": 0.89}, "of_which_the_images'_correction_in_r²SCAN_eV": 0.08, "the_hole_as_it_relaxed_in_HSE06_directly,_with_that_method's_lengths_and_spins": {"its_anions": [{"atom": "O", "its_metals_(and_how_many_O_each_has)": "Ga at 1.97 Å (5 O), Ga at 2.18 Å (5 O), In at 2.41 Å (6 O)", "spin": 0.65}], "atoms_with_at_least_0.1_of_the_hole's_spin": [{"atom": "O", "its_metals_(and_how_many_O_each_has)": "Ga at 1.97 Å (5 O), Ga at 2.18 Å (5 O), In at 2.41 Å (6 O)", "spin": 0.65, "is_the_defect's_own_atom": true}, {"atom": "O", "its_metals_(and_how_many_O_each_has)": "Ga at 1.87 Å (5 O), In at 2.25 Å (6 O), In at 2.40 Å (6 O), In at 2.43 Å (6 O)", "spin": 0.28, "from_the_first_Å": 2.3, "is_the_defect's_own_atom": false}], "from_the_chosen_site_Å": 4.93, "from_the_other_charges'_forms_Å": {"0": 7.6, "−2": 0.1}, "film's_change": {"furthest_move": "Ga by 0.61 Å", "move_over_0.5_Å": "1 Ga", "bonds_broken": "2 In–O and 1 Ga–O", "bonds_made": "2 In–O"}, "formation_energy_eV": {"HSE06, relaxed": 0.89}}}, {"charge": "−2", "starting_structures": "39", "it_is": "an oxide ion", "its_anions": [{"atom": "O", "its_metals_(and_how_many_O_each_has)": "Ga at 1.88 Å (5 O), Ga at 1.95 Å (5 O), In at 2.24 Å (6 O)", "Bader_charge_e": -1.33}], "from_the_chosen_site_Å": 4.97, "film's_change": {"furthest_move": "O by 0.71 Å", "move_over_0.5_Å": "1 O, 1 Ga and 2 In", "bonds_broken": "2 In–O and 1 Ga–O", "bonds_made": "2 In–O"}, "atoms_within_3.5_Å_xyz": "O 0.00 0.00 0.00; Ga -0.47 -1.29 1.29; Ga 1.47 0.86 0.94; In 0.85 -0.37 -2.04; O 2.27 0.86 -0.82; O 1.10 -0.48 2.36; O 0.21 2.05 1.84; In -1.48 2.34 0.51; O -2.61 0.87 -0.76; O -2.11 -1.92 0.29; O -1.60 -0.28 2.38; O -0.82 -1.76 -2.29; O 0.38 -2.92 1.01; O 0.11 1.37 -2.88; O 1.92 -2.04 -1.54; In -0.43 -3.21 -0.88; In -3.31 -0.15 1.02", "its_own_atoms'_wavenumbers_cm⁻¹": [591, 490, 305], "highest_filled_Kohn–Sham_level,_where_it's_over_the_valence_edge_and_lies_at_the_defect,_from_the_conduction_edge_eV": {"r²SCAN": -1.11, "HSE06": -2.1, "DD-PBE0": -2.88, "HISS": -3.05}, "formation_energy_eV": {"r²SCAN": -0.23, "HSE06": -0.29, "DD-PBE0": -0.98, "HISS": -1.24, "HSE06, relaxed": -0.42}, "of_which_the_images'_correction_in_r²SCAN_eV": 0.35, "to_add_for_a_free_energy_eV": {"against": "0.2 bar of O₂", "100 °C": 0.39}}], "between_the_charges'_forms_in_r²SCAN_Å": {"0 and −1": 7.6, "0 and −2": 7.6, "−1 and −2": 0.1}, "levels_from_the_conduction_edge_eV": {"(0/−2)": {"r²SCAN": -0.63, "HSE06": -0.75, "DD-PBE0": -1.1, "HISS": -1.21, "HSE06, relaxed": -0.82}, "(0/−1)": {"r²SCAN": -0.36, "HSE06": -0.28, "DD-PBE0": -0.62, "HISS": -0.66, "HSE06, relaxed": -0.33}, "(−1/−2)": {"r²SCAN": -0.9, "HSE06": -1.23, "DD-PBE0": -1.57, "HISS": -1.75, "HSE06, relaxed": -1.3}}, "those_levels_over_the_valence_edge_eV": {"(0/−2)": {"r²SCAN": 0.87, "HSE06": 1.76, "DD-PBE0": 2.2, "HISS": 2.26, "HSE06, relaxed": 1.77}, "(0/−1)": {"r²SCAN": 1.14, "HSE06": 2.23, "DD-PBE0": 2.67, "HISS": 2.81, "HSE06, relaxed": 2.26}, "(−1/−2)": {"r²SCAN": 0.6, "HSE06": 1.29, "DD-PBE0": 1.72, "HISS": 1.72, "HSE06, relaxed": 1.28}}, "correlation_energy_U,_the_second_electron's_level_less_the_first's_eV": {"r²SCAN": -0.54, "HSE06": -0.94, "DD-PBE0": -0.95, "HISS": -1.09, "HSE06, relaxed": -0.97}, "stablest_of_these_charges_at_the_conduction_edge,_before_any_hop": {"r²SCAN": "−2", "HSE06": "−2", "DD-PBE0": "−2", "HISS": "−2", "HSE06, relaxed": "−2"}, "those_methods_agree_on_it": true, "note_on_the_runs": "A run of rough relaxations has up to four, with the time of all and the steps of the longest.", "run_times": ["rough r²SCAN relaxations of a search, in our DFT code, 34 runs (180 to 181 atoms): 195 to 2,041 s each on 4 vCPUs (AMD EPYC, Intel Xeon).", "relaxations with a learned potential, and not DFT, 2 runs (181 atoms): 8 s each on one shared H100.", "r²SCAN relaxation and single point, in our DFT code, 3 runs (181 atoms): 241 to 526 s each on 8 vCPUs (AMD EPYC, Intel Xeon).", "single points in HSE06, DD-PBE0, HISS, with the search for lower states, in our DFT code, 3 runs (181 atoms): 53 to 150 s each on one H100.", "HSE06 relaxation and single point, in our DFT code, 3 runs (181 atoms): 25 to 60 s each on one H100.", "r²SCAN force constants by finite differences, in our DFT code, 3 runs (180 to 181 atoms): 190 to 448 s each on 8 vCPUs (AMD EPYC).", "HSE06 relaxation and single point, in our DFT code (181 atoms): 3,224 s on 16 vCPUs (AMD EPYC).", "the molecule O₂ in each method, in our DFT code (2 atoms): 82 s on one H200.", "rough r²SCAN relaxations of a search, in our DFT code (180 atoms): 8 s on one H200.", "r²SCAN relaxation and single point, in our DFT code (180 atoms): 13 s on one H200.", "single points in HSE06, DD-PBE0, HISS, with the search for lower states, in our DFT code (180 atoms): 53 s on one H200.", "HSE06 relaxation and single point, in our DFT code (180 atoms): 27 s on one H200.", "single points in r²SCAN, HSE06, DD-PBE0, HISS, with the search for lower states, in our DFT code (180 atoms): 131 s on one H200.", "single points in HSE06, with the search for lower states, in our DFT code (180 atoms): 43 s on one H200."]}